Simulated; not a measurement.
{"formula": "Sr6Y2Al4O15", "space_group": "C2", "property": "surface energy and band edges", "of": {"face": "(1 0 0)", "terminations": ["Sr, with O at 1.49 Å beneath it as cut", "O, with SrYO at 0.37 Å and Al at 0.94 Å beneath it as cut"]}, "method": {"name": "r²SCAN on a slab, with HSE06 for the band edges that are marked so", "program": "dft", "known_error": "In our tests on ten faces, ionisation energies were on average 0.4 eV off in HSE06 and 0.8 in r²SCAN, and up to 1.1 and 1.7 too low (MgO), and seven faces' affinities 0.3 and 0.4 eV off on average, and up to 0.9 and 1.2; the surface energy is untested."}, "notes": ["Those differ slightly, which adds to the error of any difference between the runs, and can by itself fail a check.", "The cut isn't flat, but goes round some atoms.", "The cut breaks 27.2 Sr–O (2.46 to 3.04 Å) and 4.5 Y–O (2.25 to 2.28 Å) bonds per nm², for the two new faces together.", "The slab's two sides differ, so its energy and stress are their means, and any pair of numbers is in the order of the terminations.", "The slab is bare and stoichiometric. A learned potential (PET-OMat) chose its cut and starting positions, from which r²SCAN relaxed it, with its middle held. A reconstruction may have been missed.", "The remaining notes are on the crystal's structure and ground state.", "The gap in r²SCAN is typically 20 to 30% too narrow, by our tests."], "values": {"mean_surface_energy_J_per_m2": 1.15, "ionisation_energy_eV": [2.94, 4.73], "electron_affinity_eV": [-1.88, -0.09], "ionisation_energy_hse06_eV": [3.6, 5.37], "electron_affinity_hse06_eV": [-2.12, -0.35], "mean_tensile_surface_stress_averaged_over_directions_N_per_m": 0.5, "outer_atoms_move_out_from_slab_middle_A": [{"Sr": -0.77}, {"O": -0.05}]}, "structure": {"cell": {"a": 17.579, "b": 5.732, "c": 7.698, "beta": 90.75}, "sites": [["Sr", "2a", 0, 0, 0], ["Sr", "2b", 0, 0.9354, 0.5], ["Sr", "4c", 0.1591, 0.5645, 0.9672], ["Sr", "4c", 0.1733, 0.5452, 0.5043], ["Y", "4c", 0.157, 0.0405, 0.2463], ["Al", "4c", 0.013, 0.5006, 0.2267], ["Al", "4c", 0.1907, 0.0522, 0.7561], ["O", "2a", 0, 0.5041, 0], ["O", "4c", 0.0432, 0.216, 0.272], ["O", "4c", 0.0706, 0.6139, 0.6918], ["O", "4c", 0.0883, 0.7041, 0.2589], ["O", "4c", 0.1371, 0.0327, 0.9482], ["O", "4c", 0.1591, 0.0401, 0.5372], ["O", "4c", 0.2399, 0.3199, 0.7668], ["O", "4c", 0.2394, 0.3292, 0.227]], "relaxed_in": "r²SCAN", "starting_structure": "a calculated one from the Materials Project", "slab": {"atoms": 81, "thickness_A": 26.4, "surface_cell": {"a": 5.73, "b": 7.7, "gamma": 90.0}}}, "ground_state": {"method": "r²SCAN", "program": "dft", "energy_above_hull_meV_per_atom": 0, "magnetic_order": "none"}, "notes_on_the_results": {"notes": ["The slab's lowest empty level lies 2.3 eV below the crystal's conduction band. It isn't counted as a state of the face, since it is bound by under 0.7 eV, if at all, and so probably spreads into the vacuum.", "Another cut of this face gives 1.19 J/m², as the mean of its two sides."]}, "run_times": {"this_property": ["The learned potential PET-OMat, first guess at the structure, which DFT may not use (27 atoms): 13 s on 4 vCPUs (AMD EPYC).", "The learned potential PET-OMat, screening and relaxations of candidate slabs, 3 runs (at most 128 atoms): from 3.6 min (1 face) to 12 min (15 faces) on 16 vCPUs, summing to 21 min.", "r²SCAN single point, 28 runs: from 15 s (54 atoms, 6 k-points, cell with vacuum) to 11 min (162 atoms, 25 k-points, cell with vacuum) on 16 vCPUs (AMD EPYC), summing to 45 min.", "r²SCAN single point, 2 runs (27 atoms): 36 s (36 k-points) and 44 s (48 k-points) on 4 vCPUs (AMD EPYC).", "r²SCAN single point (81 atoms, 80 k-points, cell with vacuum): 19 min on 16 vCPUs (AMD EPYC).", "r²SCAN relaxation in a fixed cell, 12 runs (cell with vacuum): from 34 s (54 atoms, 6 k-points, 5 steps) to 3.2 min (162 atoms, 4 k-points, 7 steps) on 16 vCPUs (AMD EPYC), summing to 22 min.", "r²SCAN single point with band energies, 6 runs (cell with vacuum): from 2.1 min (81 atoms, 12 k-points, bands at 22 k-points) to 11 min (162 atoms, 8 k-points, bands at 18 k-points) on 16 vCPUs (AMD EPYC), summing to 28 min.", "r²SCAN single point with band energies, 2 runs (27 atoms, bands at 1 k-point): 17 s (15 k-points) and 25 s (30 k-points) on 4 vCPUs (AMD EPYC).", "HSE06 single point with band energies (27 atoms, 15 k-points, bands at 3 k-points): 45 s on 16 vCPUs (AMD EPYC).", "HSE06 single point, 3 runs (54 atoms, 6 k-points, cell with vacuum): 9.9 to 12 min each on 16 vCPUs (AMD EPYC), summing to 33 min.", "HSE06 single point, 2 runs (108 atoms, cell with vacuum): 69 min (4 k-points) and 81 min (3 k-points) on 32 vCPUs (AMD EPYC).", "Together these used 125 vCPU-hours.", "These runs were for 6 cuts of its faces together."]}}